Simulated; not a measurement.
{"material": "amorphous Al₂₉Ta₂₇Hf₂₅Si₁₉ oxide", "nominal_atomic_percent": {"Al": 9.7, "Hf": 8.36, "O": 66.56, "Si": 6.35, "Ta": 9.03}, "how_its_cells_were_made": "The learned potential PET-MAD-S 1.6 cooled 6 melts of about 98 atoms (starting temperature 4100 to 4500 K) at 90 to 99 K/ps, with its pressure corrected to DFT's, to 45% of their starting temperature, and then to 300 K in a few ps. VASP, in r²SCAN+rVV10 without spin, then relaxed each glass's atoms and volume at 0 K. Springs kept the hot anions from pairing. So fast a quench leaves more disorder than a real glass has, and the composition may really crystallise or unmix.", "cell": "Number 1 of 6. One cell's values scatter about the glass's.", "atoms_in_the_cell": {"Al": 9, "Hf": 8, "O": 64, "Si": 6, "Ta": 9}, "structure": {"method": "A learned potential's quench, last relaxed in r²SCAN+rVV10 by our DFT code.", "cubic_cell_side_angstrom": 10.889, "positions_angstrom": {"Al": [[3.82, 4.79, 6.2], [0.95, 10.65, 4.24], [1.14, 6.63, 5.53], [2.38, 0.02, 10.04], [4.12, 4.58, 0.17], [8.11, 7.34, 7.74], [3.04, 1.81, 7.41], [6.9, 8.45, 4.89], [6.38, 3.3, 1.89]], "Hf": [[9.66, 2.25, 2.84], [2.52, 5.82, 2.99], [10.6, 1.96, 6.29], [1.58, 2.86, 9.54], [1.0, 7.74, 0.07], [8.88, 3.28, 8.9], [6.95, 8.44, 10.34], [10.32, 5.05, 0.54]], "O": [[7.22, 7.95, 6.48], [3.5, 3.44, 7.23], [9.77, 0.61, 1.36], [7.14, 10.71, 9.4], [10.44, 8.48, 1.51], [10.69, 3.82, 9.71], [2.54, 5.62, 5.18], [7.08, 4.06, 8.55], [1.09, 9.85, 0.22], [9.5, 6.02, 2.31], [5.31, 9.3, 5.05], [3.41, 0.31, 6.55], [7.74, 2.09, 1.93], [0.72, 0.19, 5.96], [1.06, 7.19, 3.81], [4.33, 6.09, 7.24], [9.41, 1.05, 4.66], [8.44, 4.69, 10.7], [5.9, 0.49, 0.9], [0.42, 2.93, 4.64], [5.36, 1.38, 4.93], [9.27, 6.07, 7.71], [3.05, 2.04, 4.42], [1.02, 8.07, 6.49], [4.75, 5.71, 9.84], [3.07, 1.45, 9.16], [1.63, 10.17, 8.57], [9.9, 10.7, 9.83], [4.13, 5.5, 1.66], [8.77, 3.83, 3.63], [3.6, 10.35, 0.21], [7.04, 6.75, 9.02], [8.75, 7.45, 4.19], [1.01, 1.14, 3.09], [2.5, 7.36, 9.65], [6.45, 7.11, 3.73], [7.96, 5.3, 5.56], [8.57, 8.65, 8.86], [6.65, 6.75, 0.6], [6.63, 4.97, 2.54], [5.74, 3.79, 0.28], [9.02, 10.12, 6.52], [5.0, 2.7, 2.69], [10.49, 6.7, 10.27], [9.59, 3.68, 6.9], [2.15, 3.85, 2.86], [3.53, 8.62, 7.31], [5.42, 8.79, 1.34], [7.73, 9.86, 4.21], [1.25, 6.22, 1.39], [10.37, 9.59, 4.1], [5.22, 8.55, 9.43], [1.22, 2.28, 7.55], [2.44, 9.82, 4.65], [2.58, 4.03, 10.63], [8.27, 1.96, 10.21], [10.62, 3.4, 1.63], [4.78, 4.12, 4.89], [3.79, 7.44, 3.05], [7.97, 9.64, 0.72], [4.23, 10.68, 2.81], [1.03, 1.3, 10.69], [10.6, 5.67, 5.46], [9.26, 1.47, 7.84]], "Si": [[1.69, 2.56, 3.68], [10.84, 0.13, 0.23], [9.38, 5.21, 6.38], [4.63, 2.67, 4.24], [4.73, 10.31, 1.32], [9.05, 10.35, 4.9]], "Ta": [[7.74, 0.6, 0.51], [4.06, 7.32, 8.62], [6.69, 5.16, 9.99], [5.38, 6.98, 2.18], [4.25, 10.69, 4.72], [2.03, 9.63, 6.85], [8.06, 5.55, 3.68], [10.27, 7.69, 3.11], [8.7, 10.54, 8.41]]}}, "density": {"method": "The volume that VASP's r²SCAN+rVV10 gave after the learned potential's quench.", "known_error": "It was 4% from the measured density (root mean square) in 45 oxide glasses and dense films.", "g_per_cm3": 5.78}, "thermal_conductivity": {"method": "Calculated by the harmonic theory of Allen and Feldman, in r²SCAN+rVV10 without spin, by our plane-wave PAW DFT code. That relaxed the cell's atoms again at its volume, to 0.003 eV/Å, and found its force constants by perturbation theory, at 500 eV and Γ. They were interpolated to 4×4×4 wavevectors, with the long-ranged forces of the Born charges. A mode's diffusivity sums its couplings to the others by the heat flux, and we gave that sum's delta function a Gaussian's standard deviation of 1.3 meV, which is four spacings of the lower half of the modes. The modes have Bose–Einstein statistics, and the structure is frozen at every temperature. Anharmonicity, the long free paths of sound waves, any electrons' heat and a film's interfaces are left out.", "known_error": "It usually reads low, and it failed its check on films. For about 55 bulk oxide glasses at room temperature, it gave a median 0.8 of the measured value, and 0.65 to 1.1 for eight in ten. About a quarter of those were measured as diffusivities, which we multiplied by our own heat capacities. For 19 oxide and nitride films the median was 0.8 too, but that range was 0.5 to 1.6, and it predicted the changes between one laboratory's films no better than assuming none. In–Zn and In–Ga–Zn oxides read 0.45 to 0.75, and no oxide of Hf or Zr could be checked. Other temperatures are nearly unchecked, and the cold values can be much lower still, as Si₃N₄'s was at 100 K.", "at_300_k_w_per_m_k": 0.638, "along_x_y_and_z_at_300_k_w_per_m_k": [0.622, 0.701, 0.591], "by_temperature_w_per_m_k": {"100 K": 0.322, "150 K": 0.438, "200 K": 0.523, "250 K": 0.588, "300 K": 0.638, "400 K": 0.706, "500 K": 0.747, "600 K": 0.773}}, "dielectric_response": {"method": "Perturbation theory in r²SCAN+rVV10 by our DFT code, on a shifted 2×2×2 mesh, with the ions' part from the harmonic modes at Γ. One soft mode can dominate that part in a cell.", "known_error": "These weren't themselves checked against measurements. In 356 oxide cells both constants were a median 2% above those of a method in VASP, whose static constant erred by about 25% against measured oxides. That one was 1.6 to 1.8 times too high for five of nine films with much La or Zr, and only 0.4 to 0.6 of the four highest measured constants, those of Nb₂O₅, SrTa₂O₆, LaLuO₃ and a bismuth borate.", "electronic_dielectric_constant": 3.34, "static_dielectric_constant": 12.2, "mean_born_charges_e": {"Al": 2.93, "Hf": 4.82, "O": -2.09, "Si": 3.58, "Ta": 5.29}}, "run_times": ["r²SCAN+rVV10 relaxation, perturbation theory with a field and Allen–Feldman sums in our DFT code (96 atoms): 542 s on 16 vCPUs (AMD EPYC)."]}